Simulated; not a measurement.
{"formula": "Hf2Pt3Zn", "space_group": "P4mm", "property": "Bader charges", "method": {"name": "r²SCAN, with Bader's analysis of the density", "program": "our DFT code", "known_error": "In our tests on over 100 crystals, our DFT code's and VASP's mean charges of an element differed by 0.01 e in the median, and by about 0.3 e at most, in perchlorates, where our DFT code's match a calculation with all the electrons."}, "notes": ["Sites are numbered by element in the order of the structure's list, and are given only where an element's atoms differ by 0.05 e or more.", "A Bader charge is not an oxidation state: in a salt it's usually smaller, and in an alloy it also counts how the atoms share the space.", "Our own script averages the atoms' charges, and gives any maximum of the density on a bond between two like atoms of a non-metal or metalloid to those atoms.", "Electrons between the atoms, as in an electride, count as an atom's unless the density has a maximum there.", "The values leave out spin–orbit coupling."], "values": {"mean_charges_e": {"Hf": 1.88, "Pt": -1.28, "Zn": 0.08}, "charges_of_unlike_sites_e": {"Hf1": 1.83, "Hf2": 1.93, "Pt1": -1.18, "Pt2": -1.32, "Pt3": -1.33}, "mean_basin_volumes_Å3": {"Hf": 12.4, "Pt": 21.3, "Zn": 13.6}}, "structure": {"cell": {"a": 3.471, "c": 8.49}, "sites": [["Hf", "1a", 0, 0, 0], ["Hf", "1b", 0.5, 0.5, 0.481], ["Pt", "1a", 0, 0, 0.3328], ["Pt", "1a", 0, 0, 0.6718], ["Pt", "1b", 0.5, 0.5, 0.1337], ["Zn", "1b", 0.5, 0.5, 0.8114]], "relaxed_in": "r²SCAN", "starting_structure": "a calculated one from the Open Quantum Materials Database"}, "ground_state": {"method": "r²SCAN", "program": "our DFT code", "energy_above_hull_meV_per_atom": 21, "magnetic_order": "none"}, "run_times": {"this_property": ["Our DFT code, r²SCAN single point with Bader charges (6 atoms, 784 k-points): 33 s on 4 vCPUs (AMD EPYC)."]}}